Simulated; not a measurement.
{"material": "amorphous SiO₂/largely crystalline HfO₂ with an oxide layer of 75% Ca and 25% Zr", "family": "dipole layers between amorphous silica and largely crystalline hafnia", "design": {"dopant": "Ca", "codopant": "Zr", "share": 25}, "added_cations_1e14_per_cm2": {"Ca": 5.44, "Zr": 1.81}, "method": "Learned potentials made this structure. NEP89 quenched the two films, and PET-MAD relaxed them, and then, with every mass set to 25 u, melted the middle of the stack at 5000 K, held it at 3200 K for 4.5 ps, cooled it to 1400 K in 9 ps and then to 100 K, and relaxed it. r²SCAN at 500 eV (PAW, Γ point, dipole correction) then relaxed it for up to 12 steps, towards 0.12 eV/Å. Atoms tagged 0 stayed where the potentials put them, and those tagged 2 moved as one body. The undoped stacks' and crystalline oxides' values were calculated beforehand in the DFT code, with the same PAW files. A threshold shift is the vacuum step of a blank, which is the same stack with a layer of HfO₂, less this stack's.", "check_against_measurements": "This method missed its check: for six elements, differences between mean shifts were 0.32 V off, where 0.25 was allowed and predicting no change gives 0.44. That supports a large change's direction, and not its size. The other quantities are unchecked. No measured shift was compared for Ca. No measured shift was compared for Zr.", "limits": "There is no silicon channel, gate metal or fixed charge, and the layer was put at the interface by hand. The potentials have no explicit long-range electrostatics. PET-MAD's energies favour large dipoles more than r²SCAN's do, so it probably exaggerates differences between layers. The slab's free faces can set its gap. The melt's height is fixed by an assumed volume for each oxide, which the added thickness mostly repeats.", "note": "This is one small glass. Its step scatters from glass to glass by 0.6 to 1.2 V, depending on the layer, so only the mean of many is a prediction. A state's shares are as the DFT code divides it among the atoms, and another division would give other shares.", "zero_of_the_shifts": "The blank only adds HfO₂ to HfO₂, which should shift nothing, yet its vacuum step lies 0.26 ± 0.05 V from that of the stack with no layer, for an unknown cause. So the zero of these shifts is unsure by about that much, and those from the blank were mostly more negative than the measured ones.", "threshold_shift_of_all_cells_V": {"mean": -0.646, "standard_error": 0.07, "cells": 127, "mean_from_the_stack_with_no_layer": -0.382}, "r2SCAN": {"vacuum_step_hafnia_less_silica_eV": -1.106, "slab_gap_eV": 4.204, "highest_filled_state_shares": {"O": 0.94, "Si": 0.0, "Hf": 0.03, "Zr": 0.0, "Ca": 0.03}, "lowest_empty_state_shares": {"O": 0.57, "Si": 0.08, "Hf": 0.14, "Zr": 0.12, "Ca": 0.1}, "threshold_shift_V": -0.465, "largest_force_left_eV_per_angstrom": 0.092, "dopants": {"Ca": {"effective_coordination_number": 5.08, "oxygen_bond_angstrom": 2.362, "share_of_its_oxygens_on_Si": 0.19, "share_of_its_oxygens_on_Hf": 0.77}, "Zr": {"effective_coordination_number": 5.38, "oxygen_bond_angstrom": 2.095, "share_of_its_oxygens_on_Si": 0.5, "share_of_its_oxygens_on_Hf": 0.4}}, "Si_O_Si_bridges": 46, "oxygens_on_one_Si": 5, "O_O_bonds": 0}, "structure_from_the_learned_potentials": {"cell_angstrom": [10.5, 10.5, 29.0], "elements": "O Si Si O O Si Si O O Si O O O O O O Si Si O O O O O Si O O O O O Si O O Si Si Si O O O O O Si O Si O O Si O Si O O O O O O Si Si Si O Si O Si O O O O O Si Si Si O O O O O O O Hf O O Hf Hf O Hf O Hf O O Hf O O O Hf O O Hf O Hf O O Hf O O O O Hf O O O Hf Hf O O O Hf O Hf O Hf O O O Hf O Hf O Hf O O O Hf O O Hf O O Hf O Hf O O O Hf O O O O O Zr Ca Ca Ca Ca Ca O O O Zr O O O O Ca", "tags": "011101101001001000001100111100000101100011010011010001100011010011011000122121121211212112122221111211222212211222212111211221121211122122112122111111111111111111", "positions_angstrom": [[3.617, 1.126, 7.479], [10.438, 2.922, 10.923], [8.172, 0.897, 11.992], [8.141, 0.798, 10.374], [2.63, 7.328, 5.652], [6.815, 5.729, 11.766], [2.662, 2.052, 11.505], [6.095, 4.151, 5.889], [6.798, 6.909, 12.869], [1.507, 3.139, 6.275], [9.418, 0.23, 6.106], [2.014, 8.234, 10.114], [2.141, 4.634, 6.036], [0.182, 6.115, 6.098], [6.058, 2.863, 10.266], [10.441, 2.784, 5.943], [6.279, 2.517, 6.079], [1.749, 6.162, 6.428], [7.219, 9.412, 6.958], [8.988, 1.961, 8.029], [1.937, 0.857, 12.428], [6.86, 1.842, 12.567], [2.459, 2.173, 5.378], [8.832, 9.543, 7.059], [6.243, 4.33, 12.454], [4.916, 8.413, 11.281], [9.6, 0.539, 12.992], [0.308, 9.253, 11.674], [9.32, 8.074, 6.662], [2.61, 7.685, 8.748], [4.846, 8.746, 6.419], [6.202, 2.205, 7.678], [6.778, 5.261, 6.88], [2.514, 8.435, 13.948], [9.443, 6.507, 7.034], [0.062, 1.539, 10.02], [7.415, 9.958, 12.382], [1.699, 2.822, 7.87], [9.465, 6.393, 8.666], [7.808, 2.2, 5.628], [0.59, 10.42, 12.747], [5.799, 6.079, 10.571], [3.26, 8.761, 6.195], [0.116, 6.654, 11.024], [5.09, 1.649, 5.363], [9.194, 1.832, 6.404], [2.92, 1.592, 9.976], [1.092, 7.866, 11.369], [9.324, 9.931, 8.557], [8.268, 5.604, 11.064], [3.969, 6.852, 9.061], [2.619, 8.9, 7.673], [6.53, 4.688, 8.379], [9.176, 2.663, 11.909], [5.781, 2.863, 11.854], [3.077, 2.262, 8.506], [6.088, 8.315, 7.325], [6.265, 6.781, 6.835], [9.603, 5.729, 10.148], [1.466, 3.159, 11.533], [3.602, 1.123, 5.848], [4.155, 2.507, 12.096], [8.343, 5.433, 6.535], [1.749, 6.509, 8.036], [4.046, 8.919, 13.827], [1.268, 9.642, 14.102], [5.746, 3.326, 8.756], [9.272, 0.912, 9.235], [5.155, 7.448, 10.018], [5.972, 8.356, 8.958], [3.092, 10.142, 5.345], [4.138, 3.494, 8.606], [9.116, 8.14, 17.51], [0.209, 7.92, 21.631], [0.258, 9.671, 23.586], [9.328, 6.153, 19.298], [1.623, 9.669, 22.111], [6.328, 0.78, 17.82], [6.178, 9.375, 15.03], [6.872, 2.662, 22.13], [10.389, 7.923, 19.445], [5.461, 0.917, 21.641], [7.895, 2.56, 17.558], [6.531, 2.648, 20.008], [9.464, 4.413, 23.222], [4.11, 9.773, 19.534], [8.316, 9.667, 23.651], [10.353, 4.482, 19.604], [2.402, 3.35, 16.231], [7.984, 4.412, 21.843], [6.46, 4.123, 17.776], [6.872, 6.163, 22.129], [3.059, 9.667, 23.646], [8.318, 6.167, 23.651], [1.623, 2.668, 22.108], [6.614, 9.628, 19.97], [5.278, 7.886, 19.503], [7.176, 2.014, 15.684], [0.174, 5.88, 15.164], [6.875, 9.664, 22.125], [1.398, 9.551, 19.897], [3.972, 10.111, 16.647], [5.502, 2.663, 23.602], [5.457, 4.412, 21.643], [1.622, 6.169, 22.111], [2.738, 7.92, 21.827], [9.179, 3.021, 19.118], [7.987, 7.914, 21.838], [9.462, 7.915, 23.221], [5.365, 4.41, 19.467], [6.532, 6.149, 19.807], [5.458, 7.908, 21.643], [8.317, 2.662, 23.655], [9.464, 0.916, 23.22], [5.503, 6.161, 23.602], [2.614, 9.616, 18.233], [0.207, 4.418, 21.63], [5.388, 0.914, 19.602], [1.806, 0.955, 17.746], [3.783, 4.576, 18.054], [0.259, 2.668, 23.587], [2.442, 2.861, 18.21], [3.813, 7.769, 17.918], [4.205, 4.416, 23.223], [5.502, 9.665, 23.592], [2.618, 6.202, 18.513], [1.324, 6.228, 20.03], [2.741, 0.917, 21.825], [9.205, 9.483, 19.744], [4.206, 7.916, 23.223], [0.362, 2.681, 14.651], [1.321, 7.898, 17.925], [7.922, 9.597, 18.244], [2.736, 4.421, 21.827], [0.258, 6.167, 23.588], [5.645, 0.682, 15.846], [0.212, 0.922, 21.629], [4.207, 0.915, 23.222], [8.887, 0.74, 17.659], [1.352, 2.865, 19.919], [7.989, 0.915, 21.835], [0.472, 4.168, 15.916], [3.06, 2.668, 23.638], [3.06, 6.17, 23.643], [2.549, 7.751, 15.404], [4.446, 1.963, 15.093], [10.185, 4.233, 9.999], [6.026, 8.742, 12.935], [8.711, 2.788, 14.199], [4.756, 4.112, 15.946], [7.679, 6.196, 17.655], [0.232, 7.866, 15.898], [2.259, 1.428, 15.119], [6.343, 8.189, 17.756], [9.047, 3.832, 16.492], [1.108, 4.648, 17.973], [4.711, 8.084, 15.989], [5.3, 6.294, 15.759], [4.112, 2.374, 19.168], [1.99, 7.552, 12.691], [4.047, 6.217, 19.899], [10.398, 0.956, 19.405]]}, "structure_after_r2SCAN": {"cell_angstrom": [10.5, 10.5, 29.0], "elements": "O Si Si O O Si Si O O Si O O O O O O Si Si O O O O O Si O O O O O Si O O Si Si Si O O O O O Si O Si O O Si O Si O O O O O O Si Si Si O Si O Si O O O O O Si Si Si O O O O O O O Hf O O Hf Hf O Hf O Hf O O Hf O O O Hf O O Hf O Hf O O Hf O O O O Hf O O O Hf Hf O O O Hf O Hf O Hf O O O Hf O Hf O Hf O O O Hf O O Hf O O Hf O Hf O O O Hf O O O O O Zr Ca Ca Ca Ca Ca O O O Zr O O O O Ca", "tags": "011101101001001000001100111100000101100011010011010001100011010011011000122121121211212112122221111211222212211222212111211221121211122122112122111111111111111111", "positions_angstrom": [[3.617, 1.126, 7.479], [10.397, 2.923, 10.926], [8.181, 0.961, 12.02], [8.12, 0.797, 10.391], [2.63, 7.328, 5.652], [6.791, 5.826, 11.78], [2.642, 2.076, 11.483], [6.095, 4.151, 5.889], [6.747, 6.996, 12.891], [1.507, 3.139, 6.275], [9.418, 0.23, 6.106], [2.026, 8.214, 10.12], [2.141, 4.634, 6.036], [0.182, 6.115, 6.098], [6.076, 2.902, 10.267], [10.441, 2.784, 5.943], [6.279, 2.517, 6.079], [1.749, 6.162, 6.428], [7.219, 9.412, 6.958], [8.988, 1.961, 8.029], [1.918, 0.891, 12.41], [6.814, 1.89, 12.569], [2.459, 2.173, 5.378], [8.832, 9.543, 7.059], [6.275, 4.381, 12.456], [4.91, 8.477, 11.278], [9.622, 0.559, 12.945], [0.315, 9.273, 11.59], [9.32, 8.074, 6.662], [2.61, 7.685, 8.748], [4.846, 8.746, 6.419], [6.202, 2.205, 7.678], [6.778, 5.261, 6.88], [2.384, 8.428, 13.956], [9.443, 6.507, 7.034], [0.037, 1.538, 10.033], [7.405, 10.01, 12.432], [1.699, 2.822, 7.87], [9.465, 6.393, 8.666], [7.808, 2.2, 5.628], [0.579, 10.426, 12.674], [5.763, 6.115, 10.589], [3.26, 8.761, 6.195], [0.101, 6.652, 11.01], [5.09, 1.649, 5.363], [9.194, 1.832, 6.404], [2.899, 1.588, 9.966], [1.073, 7.862, 11.354], [9.324, 9.931, 8.557], [8.243, 5.668, 11.083], [3.969, 6.852, 9.061], [2.619, 8.9, 7.673], [6.53, 4.688, 8.379], [9.105, 2.658, 11.884], [5.759, 2.915, 11.841], [3.077, 2.262, 8.506], [6.088, 8.315, 7.325], [6.265, 6.781, 6.835], [9.576, 5.743, 10.152], [1.432, 3.173, 11.522], [3.602, 1.123, 5.848], [4.136, 2.566, 12.042], [8.343, 5.433, 6.535], [1.749, 6.509, 8.036], [3.895, 8.975, 13.78], [1.17, 9.646, 14.038], [5.746, 3.326, 8.756], [9.244, 0.908, 9.246], [5.135, 7.487, 10.027], [5.972, 8.356, 8.958], [3.092, 10.142, 5.345], [4.138, 3.494, 8.606], [8.739, 8.902, 17.304], [-0.205, 8.68, 21.434], [-0.156, 10.431, 23.389], [8.936, 6.908, 19.071], [1.21, 10.429, 21.914], [5.896, 1.501, 17.601], [5.88, 10.007, 14.883], [6.458, 3.422, 21.932], [10.002, 8.672, 19.232], [5.047, 1.677, 21.444], [7.498, 3.318, 17.359], [6.146, 3.401, 19.813], [9.05, 5.173, 23.024], [3.718, 10.568, 19.319], [7.902, 10.427, 23.454], [9.958, 5.247, 19.401], [2.008, 4.09, 16.026], [7.57, 5.172, 21.646], [6.041, 4.825, 17.586], [6.458, 6.923, 21.932], [2.645, 10.427, 23.448], [7.904, 6.926, 23.454], [1.209, 3.428, 21.911], [6.216, 10.4, 19.784], [4.887, 8.626, 19.346], [6.801, 2.714, 15.488], [-0.213, 6.557, 14.872], [6.462, 10.424, 21.928], [1.001, 10.303, 19.678], [3.569, 10.736, 16.35], [5.088, 3.422, 23.405], [5.043, 5.172, 21.446], [1.208, 6.929, 21.914], [2.324, 8.68, 21.63], [8.799, 3.781, 18.901], [7.573, 8.674, 21.641], [9.048, 8.675, 23.024], [4.949, 5.157, 19.273], [6.126, 6.899, 19.608], [5.044, 8.668, 21.445], [7.903, 3.422, 23.458], [9.05, 1.676, 23.023], [5.089, 6.921, 23.405], [2.244, 10.362, 18.028], [-0.207, 5.178, 21.432], [4.999, 1.687, 19.408], [1.48, 1.714, 17.522], [3.397, 5.336, 17.82], [-0.154, 3.428, 23.39], [2.063, 3.634, 18.015], [3.457, 8.527, 17.805], [3.792, 5.176, 23.026], [5.088, 10.425, 23.395], [2.222, 6.956, 18.278], [0.93, 6.989, 19.811], [2.327, 1.677, 21.628], [8.812, 10.223, 19.558], [3.792, 8.676, 23.026], [-0.078, 3.332, 14.521], [0.942, 8.662, 17.696], [7.545, 10.343, 18.063], [2.323, 5.181, 21.63], [-0.156, 6.926, 23.39], [5.286, 1.351, 15.626], [-0.202, 1.682, 21.432], [3.793, 1.675, 23.025], [8.484, 1.494, 17.485], [0.958, 3.629, 19.712], [7.575, 1.675, 21.638], [0.063, 4.88, 15.703], [2.646, 3.428, 23.441], [2.646, 6.93, 23.445], [2.438, 7.823, 15.442], [4.074, 2.669, 14.96], [10.129, 4.236, 10.018], [5.944, 8.861, 12.971], [8.283, 3.441, 13.976], [4.421, 4.864, 15.754], [7.251, 6.905, 17.37], [-0.171, 8.502, 15.708], [1.871, 2.136, 15.026], [5.966, 8.94, 17.609], [8.62, 4.604, 16.292], [0.703, 5.399, 17.752], [4.502, 8.702, 15.945], [5.367, 6.996, 15.675], [3.716, 3.165, 19.011], [1.935, 7.525, 12.689], [3.63, 6.941, 19.699], [10.014, 1.711, 19.211]]}, "run_times": ["melt and quench of 2 cells with the learned potential PET-MAD, 64 runs (162 atoms): 1,955 to 5,903 s each on 4 vCPUs (AMD EPYC, Intel Xeon).", "r²SCAN relaxation, 127 runs (162 atoms): 81 to 926 s each on 16 vCPUs (AMD EPYC, Intel Xeon).", "HSE06 single point, 4 runs (162 atoms): 489 to 983 s each on 16 vCPUs (AMD EPYC, Intel Xeon)."]}